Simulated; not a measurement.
{"formula": "Zr4Fe5Al", "space_group": "P4/mmm", "property": "magnetic ordering temperature, exchange couplings and magnons", "method": {"name": "r²SCAN linear response, with a classical Monte Carlo", "program": "The DFT code and UppASD 6.0.2"}, "notes": ["These values belong to the calculated collinear order, which may well not be the real one, and another order would have others.", "The spins are turned slightly, with all the electrons free to relax, and the energy is mapped on E = −Σ J e·e over pairs of unit vectors, so a positive J favours parallel spins.", "In a ferrimagnet the Curie–Weiss temperature describes only the susceptibility far above the transition, and says little about the transition itself.", "The Curie–Weiss temperature is much rougher than an ordering temperature, and can have the wrong sign where couplings compete.", "A coupling's neighbours are the number of such pairs that an atom of its first site has, on average.", "An element's sites are numbered as they come in the structure.", "The remaining notes are on the crystal's structure and ground state.", "r²SCAN puts the magnetic metals Cr, Fe and Co too low in energy beside many of their compounds, so one that has been made can seem unstable, most of all where that element is among its competing phases.", "r²SCAN can give a metal moments that are too large, or that the real one lacks, and can choose the wrong order."], "values": {"curie_temperature_K": 621, "mean_field_temperature_K": 794, "curie_weiss_temperature_K": 561, "model_keeps_the_order": true, "magnon_bandwidth_meV": 432, "mean_spins_with_what_they_induce_μB": {"Fe1": 1.4, "Fe2": 1.38, "Fe3": 1.54}, "chief_couplings": [{"pair": "Fe3–Fe3", "distance_Å": 2.37, "neighbours": 1, "spins": "parallel", "J_meV": 34.0}, {"pair": "Fe3–Fe3", "distance_Å": 3.21, "neighbours": 4, "spins": "parallel", "J_meV": 25.8}, {"pair": "Fe3–Fe3", "distance_Å": 3.99, "neighbours": 4, "spins": "parallel", "J_meV": 10.9}, {"pair": "Fe1–Fe2", "distance_Å": 3.17, "neighbours": 2, "spins": "opposed", "J_meV": 14.2}, {"pair": "Fe1–Fe1", "distance_Å": 3.21, "neighbours": 4, "spins": "parallel", "J_meV": 28.0}, {"pair": "Fe2–Fe2", "distance_Å": 3.21, "neighbours": 4, "spins": "parallel", "J_meV": 26.7}, {"pair": "Fe2–Fe3", "distance_Å": 3.26, "neighbours": 1, "spins": "opposed", "J_meV": 24.0}]}, "structure": {"cell": {"a": 3.207, "c": 15.214}, "sites": [["Zr", "2g", 0, 0, 0.1033], ["Zr", "2g", 0, 0, 0.3096], ["Fe", "1c", 0.5, 0.5, 0], ["Fe", "2h", 0.5, 0.5, 0.2081], ["Fe", "2h", 0.5, 0.5, 0.422], ["Al", "1b", 0, 0, 0.5]], "relaxed_in": "r²SCAN", "starting_structure": "a guess, made by putting other elements into a known structure and scaling its cell"}, "ground_state": {"method": "r²SCAN", "program": "dft", "energy_above_hull_meV_per_atom": 203, "magnetic_order": "ferrimagnetic"}, "notes_on_the_results": {"notes": ["In this calculation it is a metal. The moment on Al (0.12 μB) counts as induced, and not as a spin. Induced moments are by Hirshfeld's partitioning. The spins of Fe1 and Fe2 are given the atoms' own moments, by Hirshfeld's partitioning, since the DFT code's figure for the moment that turns with each is much smaller, or of the other sign. The magnons depend on that choice, and are rough.", "All of one atom's couplings add up to: Fe1 +194, Fe2 +184, Fe3 +218 meV. In such a sum each counts as positive where it favours this order. The model fades them out between 12 and 24 Å, and each sum is of the faded ones, though the chief couplings are given whole. Couplings that aren't listed change these sums markedly. In the model, parallel spins lie 29 meV per spin above this order, with the structure held.", "In the model this order is stable against every small turn, so no spiral, canting or other order lies lower.", "The magnons are from linear spin-wave theory without anisotropy, and the long waves' energy doesn't go as the square of their wavevector, so no stiffness is given for them. The higher magnons would be broadened by the electrons' spin flips.", "The response is on a k-mesh of 648 points, with a smearing of 0.1 eV.", "A metal's distant couplings converge slowly. In our test on 142 metals of up to 16 atoms, by the force theorem, a k-mesh 1.5 times as fine, with the couplings faded out by 36 Å, changed the mean-field temperature by a median 1%. It changed those stiffnesses and magnon speeds that we would give as values by a median 3%, and one in ten by over 14%, and it reversed the order's stability against small turns in 9 of the metals."]}, "run_times": {"this_property": ["r²SCAN single point (10 atoms, 98 k-points, spin-polarised, light settings): 7 s on 4 vCPUs (Intel Xeon).", "r²SCAN single point with exchange couplings (10 atoms, 648 k-points, spin-polarised): 5.7 min on 8 vCPUs (AMD EPYC).", "UppASD, classical Heisenberg Monte Carlo temperature scan with the model's ground state and spin waves (5 spins and 4,611 couplings per cell, supercells of some thousands of spins): 14 min on 4 vCPUs (AMD EPYC).", "Together these used 1.7 vCPU-hours."]}}